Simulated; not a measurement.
{"material": "Ti2InC", "space_group": "P6_3/mmc (194)", "method": "Plane-wave PAW DFT in our DFT code, on a perfect, fully ordered crystal, which may really be disordered, or stable only at another pressure or temperature. The main method, r²SCAN, relaxed it at 0 K within its space group, and searched its primitive cell for a lower electronic or magnetic state. Its Fermi surface is in r²SCAN, PBEsol, LAK (the meta-GGA of Lebeda, Aschebrock and Kümmel), HSE06 and r²SCAN with spin–orbit coupling, all from that structure and any moments, with no further search. Spin–orbit coupling is left out unless it's named. The interpolated bands were cut into sheets at a row of energies, for a thermal mean at 295 K, and Chambers's formula was summed over the electrons' semiclassical orbits on them, without magnetic breakdown. Except in any section on phonons, the scattering isn't calculated. Every state is assumed to have either the same mean free path λ or the same relaxation time, whose size then cancels from the weak-field Hall coefficient.", "definitions": "The Hall tensor R is that of E = (R B) × J, and is negative for electrons. Its mean is a third of its trace. The Hall density is 1/|eR|, from that mean, and counts the carriers only for a single round pocket. ρλ is the resistivity times an equal path, and its mean is that of the mean conductivity. The Hall mobility is the size of the mean R over the mean resistivity, so in an anisotropic metal it mixes directions. It's left out where the anisotropy is extreme, or puts it above the mobility for every choice of axes. The ballistic conductance is per area of the named plane. x lies along a, y in the plane of a and b, and z at right angles to both.", "tests": "Our tests, as shares of a Hall tensor's largest component (or of 0.5e-10 m³/C, if that is more), for assumed scattering: in the main method, finer meshes and sheets moved about 4,000 metals' tensors at 0 K by a median 0.3%, about one in 100 by over 10%, and the worst by 56%. Our own sum over the triangles stands in for the orbits where the usual sheets failed, where ρλ differs over tenfold between directions, or where the tensors at 0 and 295 K lie very far apart. In PBEsol, VASP with BoltzTraP2 repeated 131 cells of up to 8 atoms within a median 2.5% for equal paths and 5% for equal times, though a tenth were over about 20% off, and the worst 73%. The finer settings moved the mean transverse magnetoresistance at 100 T nm by a median 0.3% of itself and up to 20%, where it's over 0.001%. HSE06's k-mesh is twice as coarse as the others', and neither it nor the phonons' meshes were tested.", "lab_check": "Our Hall coefficients missed their lab check, which was fixed beforehand for equal paths. In 15 nonmagnetic compounds at room temperature, two of them silicides and none an aluminide, the main method's differed from the measured ones by a median 59%, with one sign wrong, and 5 of 14 elements' signs were wrong too. For equal times the compounds' differed by 57%, with no sign wrong. With the phonons' own scattering they differed by 39%, with no sign wrong, in the 14 that gave a value. Most of the measurements are of films or were read off figures, and three doubtful ones were left out. Other studies of three of our worst misses, which we looked for only afterwards, differ from those used by up to tenfold and lie nearer to ours, so these figures may overstate our errors up to twofold.", "series": ["Crystals in P6_3/mmc with 2 C, 2 In and 4 X in the primitive cell: Hall coefficients", "Crystals in P6_3/mmc with 2 C, 4 Ti and 2 X in the primitive cell: Hall coefficients"], "doubts": ["Some of these results are doubtful; see the notes after them."], "with_the_phonons'_scattering": {"method": "The linearised Boltzmann equation was solved at 295 K, at each functional's own 0 K lattice and without spin–orbit coupling, with harmonic phonons and their couplings from density-functional perturbation theory. It leaves out thermal expansion, anharmonicity, defects and all other scattering. The mean free path is ρλ over the resistivity, averaged over three axes.", "by_method": {"r²SCAN": {"Hall_coefficient_1e-10_m3_C": {"field along a": -2.62, "field along c": 1.39, "mean": -1.28}, "resistivity_uohm_cm": {"along a": 8.54, "along c": 41.9, "mean": 11.6}, "mean_free_path_nm": 17.4, "Hall_mobility_cm2_V_s": 11.0, "cell_lengths_A": [3.132, 3.132, 14.141]}}, "the_resistivity's_lab_check": "This method missed its lab check. At room temperature the main method differed from the measured phonon-limited resistivities of 10 compounds by a factor of 1.6 on average (7 too low). Studies of one compound can differ by 70%. It differed from 16 less certain values, most of which include defects' resistance, by a factor of 1.9 on average (15 too low)."}, "Hall_coefficient_at_295_K_for_assumed_scattering_1e-10_m3_C": {"r²SCAN": {"equal_mean_free_paths": {"field along a": -1.42, "field along c": 3.3, "mean": 0.156}, "equal_relaxation_times": {"field along a": -7.67, "field along c": 1.19, "mean": -4.71}}, "PBEsol": {"equal_mean_free_paths": {"field along a": -0.316, "field along c": 3.66, "mean": 1.01}, "equal_relaxation_times": {"field along a": -5.71, "field along c": 1.47, "mean": -3.32}}, "LAK": {"equal_mean_free_paths": {"field along a": -2.65, "field along c": 2.97, "mean": -0.774}, "equal_relaxation_times": {"field along a": -8.74, "field along c": 0.954, "mean": -5.51}}, "HSE06": {"equal_mean_free_paths": {"field along a": -2.32, "field along c": 3.25, "mean": -0.465}, "equal_relaxation_times": {"field along a": -7.57, "field along c": 1.35, "mean": -4.59}}, "r²SCAN with spin–orbit coupling": {"equal_mean_free_paths": {"field along a": -1.69, "field along c": 3.3, "mean": -0.025}, "equal_relaxation_times": {"field along a": -8.09, "field along c": 1.17, "mean": -5.0}}}, "its_mean_for_equal_paths": {"sign": "The methods disagree on its sign.", "range_across_methods_1e-10_m3_C": 1.78, "as_percent_of_their_mean_size": 370.0, "equal_times_give_the_opposite_sign_in": ["r²SCAN", "PBEsol"]}, "from_that_mean": {"LAK": {"sign": "as of electrons", "Hall_density_1e22_per_cm3": 8.07, "Hall_density_per_atom": 1.21, "Hall_mobility_for_each_nm_of_path_cm2_V_s": 0.395}, "HSE06": {"sign": "as of electrons", "Hall_density_1e22_per_cm3": 13.4, "Hall_density_per_atom": 2.01, "Hall_mobility_for_each_nm_of_path_cm2_V_s": 0.233}}, "by_band_in_r²SCAN_for_equal_paths": {"about": "The bands near the Fermi level, upwards in energy, but for those with next to no part. Two that a screw axis sticks together on a face of the zone count as one.", "bands": [{"percent_of_the_conductivity": 30.3, "part_of_the_mean_Hall_coefficient_1e-10_m3_C": 0.59}, {"percent_of_the_conductivity": 61.1, "part_of_the_mean_Hall_coefficient_1e-10_m3_C": 3.85}, {"percent_of_the_conductivity": 8.6, "part_of_the_mean_Hall_coefficient_1e-10_m3_C": -4.29}]}, "magnetoresistance": {"about": "The rise of the resistivity in a field, in % and to no finer than 0.001, for equal paths. It depends only on the field times the path. A mean is over fields and currents along x, y and z. These values have no lab check.", "transverse_mean": {"r²SCAN": {"100 T nm": 0.9, "1000 T nm": 38.0}, "PBEsol": {"100 T nm": 0.82, "1000 T nm": 37.0}, "LAK": {"100 T nm": 0.91, "1000 T nm": 36.0}, "HSE06": {"100 T nm": 0.85, "1000 T nm": 36.0}, "r²SCAN with spin–orbit coupling": {"100 T nm": 1.6, "1000 T nm": 54.0}}, "longitudinal_mean": {"r²SCAN": {"100 T nm": 0.12, "1000 T nm": 2.2}, "PBEsol": {"100 T nm": 0.085, "1000 T nm": 2.2}, "LAK": {"100 T nm": 0.19, "1000 T nm": 2.4}, "HSE06": {"100 T nm": 0.1, "1000 T nm": 1.8}, "r²SCAN with spin–orbit coupling": {"100 T nm": 0.1, "1000 T nm": 1.9}}, "in_r²SCAN_at_100_T_nm": {"field along x": {"current along x": 0.055, "current along y": 0.28, "current along z": 2.1}, "field along y": {"current along x": 0.28, "current along y": 0.058, "current along z": 2.1}, "field along z": {"current along x": 0.36, "current along y": 0.36, "current along z": 0.25}}}, "Fermi_surface": {"r²SCAN": {"rho_lambda_1e-16_ohm_m2": {"along a": 14.5, "along c": 77.0, "mean": 19.8}, "mean_speed_1e5_m_s": 5.31, "ballistic_conductance_1e15_S_m2": {"(0001)": 0.142, "(10-10)": 0.465, "(11-20)": 0.436, "(10-11)": 0.46}}, "PBEsol": {"rho_lambda_1e-16_ohm_m2": {"along a": 14.6, "along c": 75.1, "mean": 20.0}, "mean_speed_1e5_m_s": 4.97, "ballistic_conductance_1e15_S_m2": {"(0001)": 0.151, "(10-10)": 0.462, "(11-20)": 0.434, "(10-11)": 0.456}}, "LAK": {"rho_lambda_1e-16_ohm_m2": {"along a": 14.3, "along c": 77.7, "mean": 19.6}, "mean_speed_1e5_m_s": 5.54, "ballistic_conductance_1e15_S_m2": {"(0001)": 0.138, "(10-10)": 0.471, "(11-20)": 0.442, "(10-11)": 0.466}}, "HSE06": {"rho_lambda_1e-16_ohm_m2": {"along a": 14.5, "along c": 82.9, "mean": 20.0}, "mean_speed_1e5_m_s": 6.63, "ballistic_conductance_1e15_S_m2": {"(0001)": 0.134, "(10-10)": 0.464, "(11-20)": 0.435, "(10-11)": 0.459}}, "r²SCAN with spin–orbit coupling": {"rho_lambda_1e-16_ohm_m2": {"along a": 14.5, "along c": 78.5, "mean": 19.9}, "mean_speed_1e5_m_s": 5.29, "ballistic_conductance_1e15_S_m2": {"(0001)": 0.139, "(10-10)": 0.465, "(11-20)": 0.436, "(10-11)": 0.459}}}, "at_0_K": {"Hall_coefficient_1e-10_m3_C": {"r²SCAN": {"equal_mean_free_paths": {"field along a": -1.46, "field along c": 3.31, "mean": 0.128}, "equal_relaxation_times": {"field along a": -7.69, "field along c": 1.22, "mean": -4.72}}}, "largest_change_of_a_component_with_finer_meshes_and_sheets_in_r²SCAN": {"equal_mean_free_paths": {"1e-10_m3_C": 0.004, "percent_of_the_largest_component": 0.1}, "equal_relaxation_times": {"1e-10_m3_C": 0.011, "percent_of_the_largest_component": 0.1}}}, "copper_calculated_likewise": {"Hall_coefficient_at_295_K_1e-10_m3_C": {"with_the_phonons'_scattering": {"r²SCAN": -0.399, "PBEsol": -0.389, "RPBE": -0.477}, "equal_mean_free_paths": {"r²SCAN": -0.357, "PBEsol": -0.358, "LAK": -0.35, "HSE06": -0.375}, "equal_relaxation_times": {"r²SCAN": -0.452, "PBEsol": -0.453, "LAK": -0.444, "HSE06": -0.472}}, "transverse_magnetoresistance_at_100_T_nm_percent": {"r²SCAN": 0.027, "PBEsol": 0.027, "LAK": 0.027, "HSE06": 0.028}}, "structure_in_r²SCAN": {"conventional_cell": {"lengths_A": [3.1316, 3.1316, 14.1413], "angles_deg": [90.0, 90.0, 120.0]}, "primitive_vectors_A": [[3.1316, 0.0, 0.0], [-1.5658, 2.7121, 0.0], [0.0, 0.0, 14.1413]], "fractional_sites": [["Ti", 0.3333, 0.6667, 0.5785], ["Ti", 0.6667, 0.3333, 0.0785], ["Ti", 0.6667, 0.3333, 0.4215], ["Ti", 0.3333, 0.6667, 0.9215], ["In", 0.3333, 0.6667, 0.25], ["In", 0.6667, 0.3333, 0.75], ["C", 0.0, 0.0, 0.0], ["C", 0.0, 0.0, 0.5]]}, "notes_on_the_results": {"doubts": ["In HSE06 the program warned of a possible lower state, with a gap or unpaired spins, though true metals can get that warning too. None was searched for.", "The mean Hall coefficient's sign depends on the scattering: r²SCAN's for equal paths is the opposite of that for equal times and the phonons' own scattering in r²SCAN, and so may be wrong.", "In r²SCAN its bands' parts of the mean Hall coefficient for equal paths nearly cancel, so unequal scattering could change even its sign.", "In r²SCAN its ρλ differs 5.3-fold between directions, so a polycrystal's Hall coefficient can lie far from this mean."]}, "run_times": ["r²SCAN relaxation of the crystal, with a search for lower electronic states, in our DFT code (8 atoms): 74 s on 32 vCPUs (AMD EPYC 9755).", "r²SCAN Fermi sheets at 295 K, with their orbits in a magnetic field, in our DFT code (8 atoms): 138 s on 16 vCPUs (Intel Xeon).", "r²SCAN Fermi sheets at 0 K, with their orbits in a magnetic field, in our DFT code, 2 runs (8 atoms): 14 to 20 s each on 16 vCPUs (AMD EPYC).", "PBEsol Fermi sheets at 295 K, with their orbits in a magnetic field, in our DFT code (8 atoms): 34 s on 16 vCPUs (AMD EPYC).", "LAK Fermi sheets at 295 K, with their orbits in a magnetic field, in our DFT code (8 atoms): 54 s on 16 vCPUs (AMD EPYC).", "HSE06 Fermi sheets at 295 K, with their orbits in a magnetic field, in our DFT code (8 atoms): 52 s on 16 vCPUs (AMD EPYC).", "r²SCAN with spin–orbit coupling Fermi sheets at 295 K, with their orbits in a magnetic field, in our DFT code (8 atoms): 257 s on 16 vCPUs (Intel Xeon).", "r²SCAN phonons and their Hall coefficient, in our DFT code (8 atoms): 1,267 s on 32 vCPUs (AMD EPYC)."]}